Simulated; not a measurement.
{"formula": "Sc5SiS4", "space_group": "I4/m", "property": "Raman spectrum", "method": {"name": "harmonic modes at Γ, from force constants by perturbation theory in r²SCAN", "program": "The DFT code, with our own scripts for the modes and their symmetries", "known_error": "In our tests on 8 metals, half of 23 measured Raman lines were met within 2.1%, but three were 13 to 15% off."}, "notes": ["Only a few kinds of bond are examined in naming a mode's motion, so it may also stretch others.", "The lines' areas aren't calculated.", "The k-points can move a metal's low modes far: in our tests a denser mesh raised one by half in one metal, and made a large imaginary one real in another."], "caution": "Some of these results are doubtful; see the notes after them.", "values": {"lines_allowed_by_symmetry": 10, "strongest_line_cm-1": null, "strongest_line_percent_of_area": null, "strongest_line_efficiency_1e-9_per_cm_per_sr": null, "total_efficiency_1e-9_per_cm_per_sr": null, "lines": [{"frequency_cm-1": 144, "symmetry": "Eg", "kinetic_energy_and_motion": "Sc 71%, S 29%"}, {"frequency_cm-1": 156, "symmetry": "Ag", "kinetic_energy_and_motion": "Sc 90%"}, {"frequency_cm-1": 172, "symmetry": "Bg", "kinetic_energy_and_motion": "Sc 82%, S 18%"}, {"frequency_cm-1": 202, "symmetry": "Bg", "kinetic_energy_and_motion": "Sc 91%"}, {"frequency_cm-1": 206, "symmetry": "Ag", "kinetic_energy_and_motion": "Sc 85%, S 15%"}, {"frequency_cm-1": 271, "symmetry": "Ag", "kinetic_energy_and_motion": "S 88%; stretches Sc–S"}, {"frequency_cm-1": 277, "symmetry": "Bg", "kinetic_energy_and_motion": "S 92%; stretches Sc–S"}, {"frequency_cm-1": 290, "symmetry": "Bg", "kinetic_energy_and_motion": "S 81%, Sc 19%; stretches Sc–S"}, {"frequency_cm-1": 296, "symmetry": "Ag", "kinetic_energy_and_motion": "S 87%; stretches Sc–S"}, {"frequency_cm-1": 298, "symmetry": "Eg", "kinetic_energy_and_motion": "S 71%, Sc 29%; stretches Sc–S"}], "optical_modes_by_where_symmetry_allows_them": {"Raman": "4Ag + 4Bg + 2Eg", "infrared": "3Au + 5Eu", "neither Raman nor infrared": "2Bu"}}, "structure": {"cell": {"a": 8.34, "c": 5.26}, "sites": [["Sc", "2a", 0, 0, 0], ["Sc", "8h", 0.2035, 0.4022, 0], ["Si", "2b", 0, 0, 0.5], ["S", "8h", 0.0995, 0.6981, 0]], "relaxed_in": "r²SCAN", "starting_structure": "a calculated one from the Alexandria database"}, "ground_state": {"method": "r²SCAN", "program": "dft", "energy_above_hull_meV_per_atom": 2, "magnetic_order": "none"}, "notes_on_the_results": {"notes": ["In r²SCAN the crystal has no gap, so any laser would be in resonance.", "A separate calculation of its harmonic spectrum, by frozen waves, found no imaginary mode at its own wavevectors."]}, "run_times": {"this_property": ["r²SCAN DFPT Γ-point phonons with their ground state (10 atoms, 500 k-points): 9.7 min on 16 vCPUs (AMD EPYC)."]}}